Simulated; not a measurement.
{"formula": "KSr2SbBr8", "space_group": "P2/m", "property": "spin–orbit splittings at the band edges", "method": {"name": "r²SCAN with spin–orbit coupling", "program": "dft", "known_error": "In our tests on 11 semiconductors with no atom heavier than tellurium, r²SCAN's split-off energies were typically 5% under the measured ones (in Carrier and Wei, arXiv:cond-mat/0403409), while its gaps are usually too narrow, and its spin splittings have had only one test against measurement (Sakano et al., arXiv:1205.3005)."}, "notes": ["The bands, and so the gap, were made self-consistent with spin–orbit coupling, with no atom moved.", "The crystal has an inversion, which with time reversal keeps every level twofold, so no band's spins are split.", "Coordinates of k are in the reciprocal axes of the conventional cell.", "The remaining notes are on the crystal's structure and ground state.", "The gap of a halide in r²SCAN+rVV10 is typically 25 to 35% too narrow, by our tests.", "With spin–orbit coupling a gap in r²SCAN+rVV10 is usually too narrow, so it needn't be nearer the real one than the gap without."], "values": {"r²SCAN_gap_without_the_coupling_eV": 2.81, "r²SCAN_gap_with_the_coupling_eV": 2.7, "valence_top_at": "zone-boundary point k = (0.5, 0.5, 0)", "conduction_bottom_at": "zone-boundary point k = (0.5, 0.5, 0)", "valence_spin_splitting_meV": 0, "valence_spin_splitting_coefficient_α_eV_Å": 0, "conduction_spin_splitting_meV": 0, "conduction_spin_splitting_coefficient_α_eV_Å": 0}, "structure": {"cell": {"a": 6.751, "b": 9.226, "c": 6.986, "beta": 90.24}, "sites": [["K", "1a", 0, 0, 0], ["Sr", "2l", 0.5, 0.249, 0.5], ["Sb", "1b", 0, 0.5, 0], ["Br", "2m", 0.2538, 0, 0.3701], ["Br", "2n", 0.2356, 0.5, 0.3419], ["Br", "4o", 0.2458, 0.2814, 0.8584]], "relaxed_in": "r²SCAN+rVV10", "starting_structure": "a calculated one from the Alexandria database"}, "ground_state": {"method": "r²SCAN+rVV10", "program": "dft", "energy_above_hull_meV_per_atom": 76, "magnetic_order": "none"}, "notes_on_the_results": {"notes": ["Without the coupling, the conduction edge at the zone-boundary point k = (0.5, 0.5, 0) has three levels within 931 meV. With it, the second pair of levels there lies 862 meV higher than the first, and the third 1.12 eV higher. The closest fit to one threefold level has a split-off energy of 481 meV. That doesn't count as a value, since levels so far apart may be unrelated, and fit by chance.", "Without the coupling, the valence edge isn't a threefold level that lies clear of the other bands, so it gets no split-off energy."]}, "run_times": {"this_property": ["r²SCAN single point, 2 runs (12 atoms): 6 s (24 k-points) and 12 s (96 k-points) on 4 vCPUs (AMD EPYC).", "r²SCAN single point with band energies (12 atoms, 24 k-points, bands at 65 k-points): 8 s on 16 vCPUs (AMD EPYC).", "r²SCAN single point with band energies (12 atoms, 24 k-points, bands at 5 k-points): 6 s on 4 vCPUs (AMD EPYC).", "r²SCAN+SOC single point with band energies (12 atoms, 24 k-points, with a search for the band edges over many further k-points): 12 s on 16 vCPUs (AMD EPYC).", "Together these used 6.9 vCPU-minutes."]}}